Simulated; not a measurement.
{"formula": "TiTaO4", "space_group": "I4_1md", "property": "altermagnetism and spin splitting", "method": {"name": "r²SCAN+U (U = 1.4 eV on Ti)", "program": "dft", "known_error": "Its classing of a given order agreed with a second analysis for all 137 antiferromagnets in our tests, so it is as sure as the calculated order and structure."}, "notes": ["These values belong to the calculated collinear order, which may well not be the real one, and another order would have others.", "The values leave out spin–orbit coupling.", "The remaining notes are on the crystal's structure and ground state.", "r²SCAN+U can choose the wrong magnetic order, or give one to a crystal that really has none.", "A U can give moments to a compound with one d electron that really has none, as it does the metal SrVO₃, and VO₂, whose ions really pair."], "structure": {"cell": {"a": 6.655, "c": 6.192}, "sites": [["Ti", "4a", 0, 0, 0], ["Ta", "4a", 0, 0, 0.4887], ["O", "8b", 0, 0.1981, 0.7373], ["O", "8b", 0, 0.2017, 0.2631]], "relaxed_in": "r²SCAN+U (U = 1.4 eV on Ti)", "starting_structure": "a calculated one from the Materials Project"}, "values": {"is_altermagnet": false, "largest_spin_moment_within_a_sphere_μB": 0.68, "best_other_order_less_best_altermagnet_meV_per_magnetic_atom": -11}, "ground_state": {"method": "r²SCAN+U", "program": "dft", "energy_above_hull_meV_per_atom": 0, "magnetic_order": "antiferromagnetic"}, "notes_on_the_results": {"notes": ["In the calculated order, spins are opposed in 1/4 of the Ti–Ti pairs at 3.67 Å. The real crystal's pattern can be another.", "It isn't an altermagnet, since a translation takes one spin's atoms to the other's, which makes the two spins' bands the same at every k-point. Of the orders that were searched, the best altermagnet lies 11 meV per Ti higher. That compares the best order of each sort on the structure and k-points of the search's rougher runs, and so leaves out what each gains by relaxing."]}}